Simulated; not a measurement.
{"formula": "La2FeSn4", "space_group": "Amm2", "property": "altermagnetism and spin splitting", "method": {"name": "r²SCAN", "program": "dft", "known_error": "Its classing of a given order agreed with a second analysis for all 137 antiferromagnets in our tests, so it is as sure as the calculated order and structure."}, "notes": ["The values leave out spin–orbit coupling.", "The remaining notes are on the crystal's structure and ground state.", "r²SCAN puts the magnetic metals Cr, Fe and Co too low in energy beside many of their compounds, so one that has been made can seem unstable, most of all where that element is among its competing phases.", "r²SCAN can give a metal moments that are too large, or that the real one lacks, and can choose the wrong order."], "structure": {"cell": {"a": 4.614, "b": 4.668, "c": 17.598}, "sites": [["La", "2a", 0, 0, 0], ["La", "2b", 0.5, 0, 0.2095], ["Fe", "2a", 0, 0, 0.7991], ["Sn", "2a", 0, 0, 0.3638], ["Sn", "2a", 0, 0, 0.6527], ["Sn", "2b", 0.5, 0, 0.5463], ["Sn", "2b", 0.5, 0, 0.8619]], "relaxed_in": "r²SCAN", "starting_structure": "a calculated one from the Materials Project"}, "values": {"is_altermagnet": false, "largest_spin_moment_within_a_sphere_μB": 2.65}, "ground_state": {"method": "r²SCAN", "program": "dft", "energy_above_hull_meV_per_atom": 47, "magnetic_order": "antiferromagnetic"}, "notes_on_the_results": {"notes": ["In the calculated order, spins are parallel out to 4.61 Å, and opposed in all of the Fe–Fe pairs at 4.67 Å and in all at 6.56 Å. The real crystal's pattern can be another.", "It isn't an altermagnet, since a translation takes one spin's atoms to the other's, which makes the two spins' bands the same at every k-point. None of the orders that were searched is one."]}}